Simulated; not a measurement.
{"formula": "SrAg4Si2", "space_group": "Cmmm", "property": "Bader charges", "method": {"name": "r²SCAN, with Bader's analysis of the density", "program": "our DFT code", "known_error": "In our tests on over 100 crystals, our DFT code's and VASP's mean charges of an element differed by 0.01 e in the median, and by about 0.3 e at most, in perchlorates, where our DFT code's match a calculation with all the electrons."}, "notes": ["A Bader charge is not an oxidation state: in a salt it's usually smaller, and in an alloy it also counts how the atoms share the space.", "Our own script averages the atoms' charges, and gives any maximum of the density on a bond between two like atoms of a non-metal or metalloid to those atoms.", "Electrons between the atoms, as in an electride, count as an atom's unless the density has a maximum there."], "values": {"mean_charges_e": {"Sr": 1.4, "Ag": -0.22, "Si": -0.26}, "mean_basin_volumes_Å3": {"Sr": 18.1, "Ag": 19.7, "Si": 19.5}}, "structure": {"cell": {"a": 4.404, "b": 13.941, "c": 4.422}, "sites": [["Sr", "2a", 0, 0, 0], ["Ag", "4i", 0, 0.3192, 0], ["Ag", "4j", 0, 0.1818, 0.5], ["Si", "4j", 0, 0.415, 0.5]], "relaxed_in": "r²SCAN", "starting_structure": "a calculated one from the Alexandria database"}, "ground_state": {"method": "r²SCAN", "program": "our DFT code", "energy_above_hull_meV_per_atom": 34, "magnetic_order": "none"}, "run_times": {"this_property": ["Our DFT code, r²SCAN single point with Bader charges (7 atoms, 672 k-points): 25 s on 4 vCPUs (AMD EPYC)."]}}